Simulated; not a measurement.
{"formula": "MnNbO4", "space_group": "I-4m2", "property": "magnetocrystalline anisotropy and orbital moments", "method": {"name": "r²SCAN with spin–orbit coupling, by second variation with a local stand-in for r²SCAN's exchange–correlation kernel in the spins' response", "program": "dft", "known_error": "On 20 ferromagnetic metals in our tests, given their measured structures and orders, it had the measured easy direction for 15 and the anisotropy constant within a factor of two for 10, but another order can reverse its sign."}, "notes": ["These values belong to the calculated collinear order, which may well not be the real one, and another order would have others.", "The finest k-mesh has 4,096 points, with 53 empty bands and a smearing of 0.1 eV.", "The remaining notes are on the crystal's structure and ground state.", "r²SCAN+U can choose the wrong magnetic order, or give one to a crystal that really has none."], "caution": "The crystal's structure or ground state is in some doubt; see the notes after the results.", "values": {"anisotropy_constant_MJ_per_m3": null}, "structure": {"cell": {"a": 3.822, "c": 10.136}, "sites": [["Mn", "2a", 0, 0, 0], ["Nb", "2c", 0, 0.5, 0.25], ["O", "4e", 0, 0, 0.2155], ["O", "4f", 0, 0.5, 0.049]], "relaxed_in": "r²SCAN+U (U = 1.7 eV on Mn)", "starting_structure": "a calculated one from the Materials Project"}, "ground_state": {"method": "r²SCAN+U", "program": "dft", "energy_above_hull_meV_per_atom": 72, "magnetic_order": "ferromagnetic", "kind_of_order_is_decided_in_this_method": false}, "notes_on_the_results": {"notes": ["None of the figures below is given as a value, since it is an oxide or a halide that comes out as a metal, which is often false and then spoils the anisotropy.", "Spin–orbit coupling is added to the collinear state by second variation. In r²SCAN the spin moments within atomic spheres are Mn 3.41 μB. This calculation leaves out the U, so its moments and gap differ from the ground state's. The net spin moment gives μ₀M = 0.63 T.", "The easy axis comes out as c. Spins at right angles to it, along a, cost 0.45 meV per magnetic atom more, so K = 0.98 MJ/m³, to within about 0.03 from the k-points and their smearing.", "Orbital moments within atomic spheres, in second variation, with the spins along c and then along a, and positive where parallel to the atom's spin: Mn −0.023 and −0.011; Nb −0.001 and −0.002 μB.", "The remaining notes are on the crystal's structure and ground state.", "Another structure of this formula, one built by analogy in space group Cmmm, lies 52 meV per atom below the crystal.", "The magnetic order is undecided, since the lowest states are too close to rank with confidence.", "The gap depends on the order: in r²SCAN+U and on the same k-points, another state, with opposed spins and no net moment, has a gap of 0.20 eV.", "The Mn ions lie on a symmetry axis and, by a rough count from the net moment, may have their d level partly filled, and no run started from a Jahn–Teller distortion that alternates from ion to ion. So r²SCAN+U could have missed a gap that needs such a distortion, or an order of the orbitals or charges.", "The crystal comes out as a metal with its U, which suits insulators: a U favours moments, and an order of charges or orbitals that would open a gap can be missed."]}, "run_times": {"this_property": ["r²SCAN single point with force-theorem magnetic anisotropy (6 atoms, 512 k-points, spin-polarised): 86 s on 4 vCPUs (Intel Xeon).", "r²SCAN single point with force-theorem magnetic anisotropy (6 atoms, 512 k-points, 4,096-point k-mesh for the non-self-consistent bands, spin-polarised): 93 s on 16 vCPUs (Intel Xeon).", "pymatgen, Ewald sums of magnetic dipoles: 2 s on 4 vCPUs (Intel Xeon).", "Together these used 31 vCPU-minutes."]}}